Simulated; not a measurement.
{"formula": "LiSmGe", "space_group": "P-62m", "property": "surface energy and work function", "of": {"face": "(1 0 -1 0)", "terminations": ["LiSmGe, with Li at 1.45 Å beneath it as cut", "Li, with Ge at 0.63 Å beneath it as cut"]}, "method": {"name": "r²SCAN on a slab", "program": "our DFT code", "known_error": "In our r²SCAN tests, work functions were 0.2 eV too low on average and up to 0.7 (37 faces of 16 crystals), and five elements' mean surface energies within 21% of measurement; compounds' are untested."}, "notes": ["The surface stress is rough: in our test on one face of a metal, it went from 0.8 to 1.9 N/m with the mesh and the thickness.", "The cut breaks 12.9 Li–Sm (3.39 Å), 9.7 Li–Ge (2.73 to 2.84 Å), 9.7 Sm–Ge (3.03 to 3.05 Å), 6.4 Li–Li (2.90 Å) and 6.4 Sm–Sm (3.74 Å) bonds per nm², for the two new faces together.", "The slab's two sides differ, so its energy and stress are their means, and any pair of numbers is in the order of the terminations.", "The slab is bare and stoichiometric. A learned potential (PET-OMat) chose its cut and starting positions, from which r²SCAN relaxed it, with its middle held. A reconstruction may have been missed, and no other thickness was tried.", "The remaining notes are on the crystal's structure and ground state.", "Sm is calculated as trivalent, with its 4f electrons held in the core, so their moment and levels are left out. Its PAW file is pslibrary's, regenerated with an added f projector that was set by agreement with VASP."], "caution": "The crystal's structure or ground state is in some doubt; see the notes after the results.", "structure": {"cell": {"a": 7.214, "c": 4.303}, "sites": [["Li", "3f", 0.2325, 0, 0], ["Sm", "3g", 0.5806, 0, 0.5], ["Ge", "1b", 0, 0, 0.5], ["Ge", "2c", "1/3", "2/3", 0]], "relaxed_in": "r²SCAN", "starting_structure": "a calculated one from the Materials Project", "slab": {"atoms": 27, "thickness_A": 18.7, "surface_cell": {"a": 4.3, "b": 7.21, "gamma": 90.0}}}, "values": {"mean_surface_energy_J_per_m2": 1.25, "work_function_eV": [2.7, 3.13], "mean_tensile_surface_stress_averaged_over_directions_N_per_m": -0.5, "outer_atoms_move_out_from_slab_middle_A": [{"Li": 0.05, "Sm": -0.07, "Ge": -0.33}, {"Li": -0.05}]}, "ground_state": {"method": "r²SCAN", "program": "our DFT code", "energy_above_hull_meV_per_atom": 0, "magnetic_order_without_4f_moments": "none"}, "notes_on_the_results": {"notes": ["Another cut of this face gives 1.28 J/m², as the mean of its two sides.", "Another cut of this face gives 1.25 J/m².", "The remaining notes are on the crystal's structure and ground state.", "The ground state's bands, in r²SCAN, touch or overlap only slightly, and that functional can close a real gap."]}, "run_times": {"this_property": ["The learned potential PET-OMat, first guess at the structure, which DFT may not use (9 atoms): 6 s on 4 vCPUs (Intel Xeon).", "The learned potential PET-OMat, screening and relaxations of candidate slabs, 3 runs (at most 112 atoms): from 21 s (1 face) to 2.6 min (11 faces) on 16 vCPUs, summing to 3.7 min.", "Our DFT code, r²SCAN relaxation in a fixed cell, 6 runs (cell with vacuum): from 21 s (27 atoms, 25 k-points, 5 steps) to 15 min (72 atoms, 15 k-points, 21 steps) on 16 vCPUs (AMD EPYC), summing to 19 min.", "Our DFT code, r²SCAN single point, 7 runs: from 48 s (27 atoms, 104 k-points, cell with vacuum) to 3.9 min (72 atoms, 28 k-points, cell with vacuum) on 16 vCPUs (AMD EPYC), summing to 11 min.", "Our DFT code, r²SCAN single point, 3 runs (9 atoms): from 28 s (1,024 k-points) to 86 s (1,176 k-points) on 4 vCPUs (AMD EPYC), summing to 3.2 min.", "Our DFT code, r²SCAN single point with band energies, 2 runs (cell with vacuum): 66 s (36 atoms, 49 k-points, bands at 13 k-points) and 6.5 min (72 atoms, 28 k-points, bands at 17 k-points) on 16 vCPUs (AMD EPYC).", "Together these used 11 vCPU-hours.", "These runs were for 6 cuts of its faces together."]}}